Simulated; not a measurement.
{"title": "Selective deposition: a molecule's loss from a full layer of hexyne [3-hexyne] on Cu₂O(100) with 5.6 bridging OH per nm² (a model of copper's native oxide), by H₂ [hydrogen]", "notation": "A star marks what is bound to the surface. Where an atom or a bond is called the face's, it may be the layer's.", "scope": "Only a few sorts of loss were searched, and “the by-product” is whatever leaves the layer. No other isomer of what leaves was searched.", "series": [{"series": "Selective deposition: a molecule's loss from a layer of hexyne [3-hexyne] on each surface, by H₂ [hydrogen]", "what_changes": "the surface"}, {"series": "Selective deposition: a molecule's loss from a layer of each inhibitor on Cu₂O(100) with 5.6 bridging OH per nm² (a model of copper's native oxide), by H₂ [hydrogen]", "what_changes": "the inhibitor"}, {"series": "Selective deposition: a molecule's loss from a layer of hexyne [3-hexyne] on Cu₂O(100) with 5.6 bridging OH per nm² (a model of copper's native oxide), by each co-reactant", "what_changes": "the co-reactant"}], "method": {"slab": "The slab was cut from the bulk crystal, with 4 planes of Cu, and an H on each outer O of both sides, so that every Cu is Cu(I) with two bonds. The whole slab was relaxed, and its lower half then held. Three anneals of 1.5 ps from 550 K in r²SCAN+rVV10 found no lower form. It carries a layer of C₆H₁₁ from hexyne, held by C–O and C–Cu bonds, in place of some of the face's H (hexyne + H* → C₆H₁₁*), with 4 in the cell, or 2.8 per nm². Learned potentials proposed that packing, and it's full by our own criterion. For each sort of loss up to three molecules were tried, from the half that the potential finds better held (or the nearest pairs, for a disulfide), and the easiest is given. A weaker one may go sooner, and the last ones later. For this record DFT relaxed all but the 56 held atoms of the slab's 184 (Cu₆₄C₂₄H₅₆O₄₀), in a periodic cell of 11.96 by 11.96 Å at 90° (1.43 nm²) that is 30 Å high.", "dft": "Plane-wave PAW DFT, with a cutoff of 540 eV (around which the plane waves fade out), the Γ point alone, Gaussian smearing of 0.01 eV and a dipole correction. Each gas is one molecule in a box, at the same cutoff. Structures were converged on r²SCAN+rVV10's own forces, to 0.03 eV/Å unless a doubt says otherwise, by our optimiser, in which a learned potential only chooses the next point. Each energy is then a single point with a search for lower electronic states, magnetic ones included. The values in HSE06-D3(BJ), optB88-vdW and rev-vdW-DF2 are such single points on r²SCAN+rVV10's structures, and not those methods' own minima or saddles. ωB97M-V was run only where r²SCAN+rVV10 gives the slab a gap of over 1.2 eV in all the states concerned.", "search_for_poses": "The bound state is the lowest unreacted one that the searches for reactions met, so only places near the reacting sites were tried.", "search_for_reactions": "The sorts of reaction were chosen by rule, from the molecule's groups and the face's sites. Each was searched with the potential PET-MAD (PET-MAD-S 1.6, learned from r²SCAN without spin), with D3(BJ) added, from many docked starts at a few sites of each kind, by climbing from half-made bonds and by driving them. DFT followed the likeliest paths of the likeliest sorts, going by their tops and by how firmly their products are held. A product is its own path's, and a lower one may lie at another site. A saddle has a negative curvature in DFT, and was followed down on both sides. No barrier was searched for between the gas, the bound state and a path's own start. A lower path, or another reaction altogether, may exist.", "warnings": "The optimiser's points go through the program's interface for dynamics, which can warn of a trajectory's energy whenever the search jumps to an unrelated structure. A real change of electronic state at a given structure shows against its single point, and is then listed as a doubt.", "states": "All of these are r²SCAN+rVV10's, unless a key names another method. An atom's number is its place in the cell, and a bonded neighbour is any atom within about 1.3 times the sum of the covalent radii, which at a saddle can be a mere contact. Energies count from the surface before the step, with any arriving gas far away. An imaginary wavenumber is from DFT's curvature along a direction that the optimiser's model gave, so its size is a lower limit. A slab's gap and edges are those of the whole thin slab at its k-points, surface states and underside included, so they aren't the material's own. Where a molecule has no bound empty level, its LUMO is a state of its box. The dipole is the whole cell's, and is positive where its positive end is on top. Positions are those of the molecule and the atoms that hold it, with the vacuum along +z."}, "known_errors": ["This method's transition states missed our check against measurements: r²SCAN+rVV10 put 18 of 19, mostly of small molecules on silicon and metals, lower against the gas than experiments do, and was off by 0.38 eV on average (76% of their mean size, or 3.7 decades in a rate at 250 °C), and rev-vdW-DF2 by 0.30 eV (59%). A second check judged r²SCAN+rVV10's mean errors by pass marks that we fixed beforehand. Its measurements are mostly of small molecules, and its desorptions mostly of weakly bound ones, near 200 K. The 55 free-energy barriers to desorption from metals were 22% off, mostly too high, which passes, but is no better than guessing one value for all (rev-vdW-DF2 was 30% off, mostly too low, and misses). Without Au and Ag r²SCAN+rVV10's error is 32%, which would miss. The 31 on bare oxides and graphite were 18% off, which passes (rev-vdW-DF2 was 29% off, and misses). The 20 prefactors of desorption were 1.5 decades off, mostly too high, which only just passes, but is no better than guessing one value for all. The 16 free-energy barriers to a first reaction on metals were 26% off, mostly too low, which misses (rev-vdW-DF2 was 26% off, mostly too low, and misses). The 14 free-energy barriers to a layer's decomposition on metals were 51% off, mostly too high, which misses, and is no better than guessing one value for all (rev-vdW-DF2 was 50% off, and misses). The worst was four times too high, in a perfect layer that left its fragments no free site, and 3 more layers gave no value. The 10 chances that a precursor reacts at a collision were 4.2 decades off, too high in 8, which misses, and is no better than guessing one value for all (rev-vdW-DF2 was 4.0 decades off, too high in 8, and misses). About half of those references are our estimates from the dose that saturates a face, whereas the calculation is for its best site. The 12 chances that H₂ or CH₄ reacts at a collision with a metal were 1.6 decades off, too high in 12, which passes (rev-vdW-DF2 was 1.0 decades off, too high in 10, and passes). The 43 full layers' densities were 27% off, which misses. On metals the outcome was right for 42 of 43 molecules that react on heating, and 18 of 27 that leave whole, which misses. Another 5 of its slowest cases hadn't ended. No rate was checked for a precursor of Mo, Ru or Hf, on a native oxide, or for any precursor on a layer.", "Outside the rates, energies are electronic ones, extrapolated to no smearing, with no zero-point, thermal or entropy terms and no spin–orbit coupling. They hold for this slab and coverage, and the slab's size wasn't varied for this case.", "The layer is one small, perfect patch, and its neighbours' rearranging adds noise to every energy. A molecule beside a gap, a step or an earlier loss may go much sooner. One that has made further bonds to the face or to its neighbours, which this layer leaves out, may go much later.", "These are calculated steps on ideal slabs, and no forecast of whether or where a film grows, even where the methods agree. A rule that we built on such steps called 22 of 50 published cases of selective deposition rightly (44%), where always saying “no selectivity” gets 25."], "doubts": ["A real native oxide is disordered, can have Cu(II) at its top, and has the metal beneath it. This slab has none of those, and no Cu that lacks a bond.", "The C₆H₁₂O that leaves is the enol. The ketone wasn't searched, and may leave sooner."], "binding": {"value": {"quantity": "adsorption energy, which is negative where it binds. With its sign turned it's the barrier to desorption, if none lies in the way of adsorption", "eV": {"r²SCAN+rVV10": -0.05, "HSE06-D3(BJ)": -0.05, "optB88-vdW": -0.07, "rev-vdW-DF2": -0.04}, "agreement": "The slab's 4 methods with dispersion agree on the sign, and span 0.03 eV, about a value near zero."}, "held_by": "no bond or hydrogen bond, going by distances", "shortest_distances_Å": {"its H to the face's H": 2.24}, "states": {"the surface alone": {"bonded_neighbours_Å": {"H116": "O104 0.97", "H166": "C157 1.09"}, "bader_charges_e": {"H116": 0.57, "H166": -0.01}, "gap_eV": {"r²SCAN+rVV10": 1.12, "HSE06-D3(BJ)": 2.34}, "band_edges_from_the_vacuum_eV": {"r²SCAN+rVV10": {"highest_filled": -3.78, "lowest_empty": -2.66}, "HSE06-D3(BJ)": {"highest_filled": -4.55, "lowest_empty": -2.21}}, "dipole_e_Å": 0.29}, "the free molecule": {"bonded_neighbours_Å": {"H185": "H186 0.74", "H186": "H185 0.74"}, "bader_charges_e": {"H185": 0.0, "H186": 0.0}, "homo_lumo_gap_eV": {"r²SCAN+rVV10": 10.91, "HSE06-D3(BJ)": 11.49}}, "the bound molecule": {"bonded_neighbours_Å": {"H116": "O104 0.97", "H166": "C157 1.09", "H185": "H186 0.74", "H186": "H185 0.74"}, "bader_charges_e": {"H116": 0.57, "H166": 0.01, "H185": 0.0, "H186": 0.01, "sum over the atoms from the gas": 0.0}, "gap_eV": {"r²SCAN+rVV10": 1.12, "HSE06-D3(BJ)": 2.34}, "dipole_e_Å": 0.28}}, "vibrations": {"method": "r²SCAN+rVV10, harmonic, with imaginary wavenumbers written as negative", "moving_atoms": "H2", "zero_point_energy_less_the_reactants_eV": 0.06, "wavenumbers_per_cm": [4372, 297, 201, 197, 180, 76]}, "positions_Å": "O104 -0.53 14.88 15.01; H116 0.15 14.81 15.70; C157 1.62 11.63 18.19; H166 0.71 12.07 17.77; H185 -0.21 14.27 18.09; H186 -0.79 14.56 17.72"}, "reactions": [{"sort": "the group's replacement by the co-reactant", "equation": "C₆H₁₁O* + H₂ → C₆H₁₂O + H*", "reacting_bonds": {"where_the_path's_search_began": "at a Cu atom bonded to two O, for the second molecule that was tried", "bonds_to_form": ["H186–O97", "H185–Cu89"], "bonds_to_break": ["H185–H186"], "bonds_free_to_break_or_stay": ["O97–Cu81", "O97–Cu89"]}, "outcome": "One saddle was found on the path.", "doubts": ["Some of these results are doubtful; see the notes after them."], "values": [{"quantity": "barrier, from the bound molecule to the highest saddle", "eV": {"r²SCAN+rVV10": 1.01, "HSE06-D3(BJ)": 1.06, "optB88-vdW": 1.07, "rev-vdW-DF2": 1.0}, "agreement": "The slab's 4 methods with dispersion span 0.07 eV, or 7% of r²SCAN+rVV10's value."}, {"quantity": "energy of the highest saddle, from the reactants apart", "eV": {"r²SCAN+rVV10": 0.96, "HSE06-D3(BJ)": 1.01, "optB88-vdW": 1.0, "rev-vdW-DF2": 0.96}, "agreement": "The slab's 4 methods with dispersion agree on the sign, and span 0.05 eV, or 5% of r²SCAN+rVV10's value."}, {"quantity": "energy of the path's last minimum, from the reactants apart. It lies near or above the products apart, and no barrier between the two is known", "eV": {"r²SCAN+rVV10": 0.8, "HSE06-D3(BJ)": 0.76, "optB88-vdW": 0.8, "rev-vdW-DF2": 0.75}, "agreement": "The slab's 4 methods with dispersion agree on the sign, and span 0.05 eV, or 6% of r²SCAN+rVV10's value."}, {"quantity": "reaction energy with the by-product in the gas, from the reactants apart", "eV": {"r²SCAN+rVV10": 0.7, "HSE06-D3(BJ)": 0.73, "optB88-vdW": 0.93, "rev-vdW-DF2": 0.57}, "agreement": "The slab's 4 methods with dispersion agree on the sign, and span 0.36 eV, or 51% of r²SCAN+rVV10's value."}], "states": [{"state": "the path's start", "is": "a minimum", "energy_eV": 0.26, "lengths_Å": {"H186–O97": 2.43, "H185–Cu89": 3.19, "H185–H186": 0.75, "O97–Cu81": 1.86, "O97–Cu89": 1.85}}, {"state": "the saddle", "is": "a saddle", "energy_eV": 0.96, "lengths_Å": {"H186–O97": 1.54, "H185–Cu89": 1.57, "H185–H186": 0.88, "O97–Cu81": 1.85, "O97–Cu89": 2.8}, "angles_deg": {"H185–H186–O97": 171, "Cu81–O97–H186": 95, "Cu89–O97–H186": 31, "H186–H185–Cu89": 81, "O97–Cu89–H185": 60}, "imaginary_wavenumber_per_cm": 29, "bonded_neighbours_Å": {"Cu81": "O74 1.84, O97 1.85, Cu90 2.69, Cu66 2.78", "Cu89": "H185 1.57, H186 1.68, O76 1.85, Cu88 2.61, Cu65 2.73", "O97": "C121 1.36, Cu81 1.85", "H185": "H186 0.88, Cu89 1.57", "H186": "H185 0.88, Cu89 1.68"}, "bader_charges_e": {"Cu81": 0.6, "Cu89": 0.52, "O97": -1.19, "H185": -0.18, "H186": 0.22}, "gap_eV": {"r²SCAN+rVV10": 1.15, "HSE06-D3(BJ)": 2.37}, "dipole_e_Å": 0.21, "other_bonds_since_the_reactants": "Cu88–Cu89 formed"}, {"state": "the path's end", "is": "a minimum", "energy_eV": 0.8, "lengths_Å": {"H186–O97": 1.04, "H185–Cu89": 1.49, "H185–H186": 1.36, "O97–Cu81": 1.89, "O97–Cu89": 3.01}, "bonded_neighbours_Å": {"Cu81": "O74 1.83, O97 1.89, Cu90 2.75, Cu66 2.81", "Cu89": "H185 1.49, O76 1.85, Cu88 2.60, Cu64 2.64, Cu83 2.71", "O97": "H186 1.04, C121 1.40, Cu81 1.89", "H185": "Cu89 1.49", "H186": "O97 1.04"}, "bader_charges_e": {"Cu81": 0.61, "Cu89": 0.35, "O97": -1.2, "H185": -0.35, "H186": 0.56}, "gap_eV": {"r²SCAN+rVV10": 1.15, "HSE06-D3(BJ)": 2.36}, "dipole_e_Å": 0.4, "other_bonds_since_the_reactants": "Cu88–Cu89 formed, and Cu57–Cu89 parted"}, {"state": "the surface after the step", "is": "a minimum", "lengths_Å": {"H185–Cu89": 1.57}, "bonded_neighbours_Å": {"Cu81": "H185 1.58, O74 1.88, Cu89 2.38, Cu57 2.73, Cu65 2.74", "Cu89": "H185 1.57, O76 1.87, Cu81 2.38, Cu65 2.68, Cu57 2.68", "H185": "Cu89 1.57, Cu81 1.58"}, "bader_charges_e": {"Cu81": 0.41, "Cu89": 0.42, "H185": -0.3}, "gap_eV": {"r²SCAN+rVV10": 1.16, "HSE06-D3(BJ)": 2.38}, "band_edges_from_the_vacuum_eV": {"r²SCAN+rVV10": {"highest_filled": -3.86, "lowest_empty": -2.7}, "HSE06-D3(BJ)": {"highest_filled": -4.62, "lowest_empty": -2.24}}, "dipole_e_Å": 0.23, "other_bonds_since_the_reactants": "Cu81–Cu89 and Cu81–H185 formed"}, {"state": "the leaving gas", "is": "a molecule of C₆H₁₂O", "lengths_Å": {"H186–O97": 0.96}, "bonded_neighbours_Å": {"O97": "H186 0.96, C121 1.37", "H186": "O97 0.96"}, "bader_charges_e": {"O97": -1.15, "H186": 0.57}, "homo_lumo_gap_eV": {"r²SCAN+rVV10": 5.04, "HSE06-D3(BJ)": 5.33}}], "positions_Å": {"the saddle": "Cu65 1.42 5.95 11.86; Cu66 4.48 9.05 11.94; O74 3.03 9.14 13.09; O76 3.01 2.95 12.96; Cu81 3.46 7.70 14.14; Cu88 -0.28 4.34 13.86; Cu89 2.33 4.38 13.90; Cu90 6.13 7.54 13.79; O97 3.80 6.30 15.30; H117 3.83 8.50 16.61; C118 3.17 8.01 19.57; C119 4.41 7.93 18.67; C120 4.09 7.64 17.24; C121 4.08 6.44 16.63; C122 4.42 5.14 17.29; C123 3.31 4.08 17.25; H124 2.48 8.77 19.21; H125 3.44 8.24 20.60; H126 2.63 7.05 19.56; H127 5.09 7.18 19.07; H128 4.94 8.88 18.73; H129 5.30 4.71 16.78; H130 4.70 5.32 18.33; H131 2.36 4.48 17.62; H132 3.59 3.22 17.86; H133 3.15 3.71 16.23; H185 1.63 5.30 14.97; H186 2.46 5.59 15.07", "the surface after the step": "Cu57 4.45 6.00 11.79; Cu65 1.44 5.94 11.86; O74 3.01 9.01 13.09; O76 3.00 3.12 13.07; Cu81 2.98 7.25 13.72; Cu89 3.01 4.87 13.74; H185 3.01 6.06 14.76"}, "notes_on_the_results": {"doubts": ["Its top has no imaginary vibration among the atoms that were moved, so it's very flat, or needs more of the face to move."]}}, {"sort": "the group's removal with the co-reactant", "equation": "C₆H₁₁* + H₂ → C₆H₁₂ + H*", "reacting_bonds": {"where_the_path's_search_began": "with its hydrogen going to an O atom bonded to one C and two Cu, for the second molecule that was tried", "bonds_to_form": ["C121–H185", "H186–O97"], "bonds_to_break": ["H185–H186", "C121–O97"]}, "outcome": "Three saddles were found on the path.", "doubts": ["Some of these results are doubtful; see the notes after them."], "values": [{"quantity": "barrier, from the bound molecule to the highest saddle", "eV": {"r²SCAN+rVV10": 1.89, "HSE06-D3(BJ)": 2.52, "optB88-vdW": 2.0, "rev-vdW-DF2": 1.9}, "agreement": "The slab's 4 methods with dispersion span 0.63 eV, or 33% of r²SCAN+rVV10's value."}, {"quantity": "energy of the highest saddle, from the reactants apart", "eV": {"r²SCAN+rVV10": 1.84, "HSE06-D3(BJ)": 2.47, "optB88-vdW": 1.93, "rev-vdW-DF2": 1.86}, "agreement": "The slab's 4 methods with dispersion agree on the sign, and span 0.63 eV, or 34% of r²SCAN+rVV10's value."}, {"quantity": "energy of the path's last minimum, from the reactants apart. It lies near or above the products apart, and no barrier between the two is known", "eV": {"r²SCAN+rVV10": 0.62, "HSE06-D3(BJ)": 1.37, "optB88-vdW": 0.97, "rev-vdW-DF2": 0.92}, "agreement": "The slab's 4 methods with dispersion agree on the sign, and span 0.75 eV, or 121% of r²SCAN+rVV10's value."}, {"quantity": "reaction energy with the by-product in the gas, from the reactants apart", "eV": {"r²SCAN+rVV10": -0.18, "HSE06-D3(BJ)": -0.17, "optB88-vdW": 0.04, "rev-vdW-DF2": -0.22}, "agreement": "The slab's 4 methods with dispersion disagree on the sign, and span 0.26 eV, or 144% of r²SCAN+rVV10's value."}], "notes": ["Where two minima follow each other on the path, the saddle between them wasn't located. They can differ in conformation or in bonding."], "states": [{"state": "saddle 2", "is": "a saddle", "energy_eV": 1.84, "lengths_Å": {"C121–H185": 1.1, "H186–O97": 1.56, "H185–H186": 2.31, "C121–O97": 1.49}, "angles_deg": {"H186–H185–C121": 82, "O97–C121–H185": 105, "H185–H186–O97": 61, "C121–O97–H186": 105}, "imaginary_wavenumber_per_cm": 616, "bonded_neighbours_Å": {"O97": "C121 1.49, Cu89 1.86, Cu81 2.15", "C121": "H185 1.10, O97 1.49, C120 1.50, C122 1.52", "H185": "C121 1.10", "H186": "Cu89 1.64, Cu84 1.66"}, "bader_charges_e": {"O97": -0.97, "C121": 0.42, "H185": -0.02, "H186": 0.01}, "gap_eV": {"r²SCAN+rVV10": 1.0, "HSE06-D3(BJ)": 1.78}, "dipole_e_Å": 0.16, "other_bonds_since_the_reactants": "Cu81–C120, Cu84–H186 and Cu89–H186 formed"}, {"state": "the path's end", "is": "a minimum", "energy_eV": 0.62, "lengths_Å": {"C121–H185": 1.09, "H186–O97": 0.97, "H185–H186": 2.47, "C121–O97": 2.88}, "bonded_neighbours_Å": {"O97": "H186 0.97, Cu89 1.92, Cu84 2.04", "C121": "H185 1.09, C120 1.38, C122 1.51, Cu81 2.14", "H185": "C121 1.09", "H186": "O97 0.97"}, "bader_charges_e": {"O97": -1.15, "C121": -0.13, "H185": 0.09, "H186": 0.53}, "gap_eV": {"r²SCAN+rVV10": 0.65, "HSE06-D3(BJ)": 1.46}, "dipole_e_Å": 0.33, "other_bonds_since_the_reactants": "Cu81–C120, Cu81–C121 and Cu84–O97 formed, and Cu81–O97 parted"}, {"state": "the surface after the step", "is": "a minimum", "lengths_Å": {"H186–O97": 0.96}, "bonded_neighbours_Å": {"O97": "H186 0.96, Cu89 1.84, Cu81 1.85", "H186": "O97 0.96"}, "bader_charges_e": {"O97": -1.16, "H186": 0.57}, "gap_eV": {"r²SCAN+rVV10": 1.13, "HSE06-D3(BJ)": 2.35}, "band_edges_from_the_vacuum_eV": {"r²SCAN+rVV10": {"highest_filled": -3.8, "lowest_empty": -2.67}, "HSE06-D3(BJ)": {"highest_filled": -4.56, "lowest_empty": -2.21}}, "dipole_e_Å": 0.28}], "notes_on_the_results": {"doubts": ["The total spin changes between saddle 1 and intermediate 1. The crossing between the spin states wasn't calculated, and may lie higher or slow the step.", "The total spin changes between intermediate 1 and intermediate 2. The crossing between the spin states wasn't calculated, and may lie higher or slow the step.", "The program warned of the electronic state or energy of intermediate 1 (changed order)."]}}], "rates": {"about": "Rates are by transition-state theory, from each named method's energies on r²SCAN+rVV10's structures, with a value for each temperature. The spread is the range of the methods' logarithms. rev-vdW-DF2 and optB88-vdW are close kin, so their agreement shows little. Gases are ideal, with their translation, rigid rotation, symmetry number and spin. Calculated vibrations are r²SCAN+rVV10's harmonic ones, of the whole molecule and of the surface's light atoms that it engages. A small imaginary one counts as real, and any under 50 cm⁻¹ is raised to that. Estimated vibrations come from a rule of ours, which turns a gas's rigid motions into soft vibrations and is fitted to calculated ones, so their prefactors are only typical ones. On 919 calculated states, most of them outside that fit, it misses the free energy's thermal part by 12% on average (about 13-fold in a rate at 280 °C), and by far more with bulky ligands, so it's shifted to match a like calculated state where there is one. Every site is taken to cover 0.2 nm², to match the calculated one, to ignore its neighbours and to trap each molecule that strikes it while it's empty. Desorption follows from that by detailed balance. “At once” marks a constant over kT/h, about 10¹³ s⁻¹, where this theory fails and no spread is given. A reaction's rate is how fast an unreacted site is converted for good, if that were its only reaction. A layer's group that leaves as a molecule counts as lost only once it's in the gas. The rate includes the wait for a molecule, so it can't exceed the collisions, and methods that all reach that limit may still differ on the barrier. Tunnelling, other conformers and a weakly bound molecule's free gliding are left out, so the spread isn't the whole error. These are single steps on an ideal face, and not rates of growth. An estimate of a top's vibrations is raised by 0.15 eV at 500 K, which is the median excess of the calculated ones in like losses. Where a top has no imaginary vibration, its softest one is taken as the reaction's.", "celsius": [150, 250, 350, 450], "gas_pressure_Pa": 10, "log10_collisions_with_a_site_per_second": [5.3, 5.2, 5.2, 5.1], "the_whole_molecule": {"vibrations": "calculated", "entropy_of_adsorption_J_per_mol_K_at_250_C_and_1_bar": -74, "desorption": {"log10_rate_constant_per_second": {"r²SCAN+rVV10": ["at once", "at once", "at once", 13.1], "rev-vdW-DF2": ["at once", "at once", "at once", 13.2], "optB88-vdW": ["at once", "at once", 13.0, 13.0], "HSE06-D3(BJ)": ["at once", "at once", "at once", 13.1], "spread": [null, null, null, 0.2]}}, "log10_share_of_sites_taken_if_it_did_not_react": {"r²SCAN+rVV10": [-8.1, -8.1, -8.1, -8.0], "rev-vdW-DF2": [-8.2, -8.1, -8.1, -8.0], "optB88-vdW": [-7.9, -7.9, -7.9, -7.9], "HSE06-D3(BJ)": [-8.1, -8.1, -8.0, -8.0], "spread": [0.3, 0.2, 0.2, 0.1]}}, "reactions": [{"equation": "C₆H₁₁O* + H₂ → C₆H₁₂O + H*", "vibrations": "calculated", "over_its_transition_state_from_the_bound_molecule": {"log10_prefactor_per_second_at_250_C": 10.0, "arrhenius_activation_energy_eV_at_250_C": {"r²SCAN+rVV10": 0.99, "rev-vdW-DF2": 0.99, "optB88-vdW": 1.06, "HSE06-D3(BJ)": 1.05}, "log10_rate_constant_per_second": {"r²SCAN+rVV10": [-1.9, 0.4, 1.9, 3.0], "rev-vdW-DF2": [-1.8, 0.4, 2.0, 3.1], "optB88-vdW": [-2.6, -0.2, 1.4, 2.6], "HSE06-D3(BJ)": [-2.5, -0.1, 1.5, 2.6], "spread": [0.8, 0.6, 0.6, 0.5]}}, "log10_reverse_rate_constant_per_second": {"r²SCAN+rVV10": [11.2, 11.4, 11.6, 11.7], "rev-vdW-DF2": [10.6, 11.0, 11.2, 11.4], "optB88-vdW": [10.8, 11.1, 11.3, 11.5], "HSE06-D3(BJ)": [10.0, 10.5, 10.8, 11.1], "spread": [1.2, 0.9, 0.8, 0.6]}, "log10_chance_that_a_colliding_molecule_reacts_before_it_leaves": {"r²SCAN+rVV10": [-15.3, -12.9, -11.3, -10.1], "rev-vdW-DF2": [-15.3, -12.9, -11.3, -10.1], "optB88-vdW": [-15.7, -13.3, -11.6, -10.4], "HSE06-D3(BJ)": [-15.9, -13.4, -11.7, -10.5], "spread": [0.6, 0.5, 0.4, 0.4]}, "log10_rate_per_site_per_second_if_it_were_the_only_reaction": {"r²SCAN+rVV10": [-10.0, -7.7, -6.1, -5.0], "rev-vdW-DF2": [-10.0, -7.7, -6.1, -5.0], "optB88-vdW": [-10.5, -8.1, -6.4, -5.3], "HSE06-D3(BJ)": [-10.6, -8.2, -6.5, -5.3], "spread": [0.6, 0.5, 0.4, 0.3]}}, {"equation": "C₆H₁₁* + H₂ → C₆H₁₂ + H*", "vibrations": "calculated and estimated", "over_its_transition_state_from_the_bound_molecule": {"log10_prefactor_per_second_at_250_C": 10.3, "log10_rate_constant_per_second": {"r²SCAN+rVV10": [-12.5, -8.1, -5.2, -3.0], "rev-vdW-DF2": [-12.6, -8.2, -5.2, -3.1], "optB88-vdW": [-13.8, -9.2, -6.0, -3.8], "HSE06-D3(BJ)": [-20.0, -14.2, -10.3, -7.4], "spread": [7.5, 6.1, 5.1, 4.4]}}, "log10_rate_per_site_per_second_if_it_were_the_only_reaction": {"r²SCAN+rVV10": [-20.6, -16.2, -13.2, -11.0], "rev-vdW-DF2": [-20.7, -16.3, -13.3, -11.1], "optB88-vdW": [-21.6, -17.0, -13.9, -11.6], "HSE06-D3(BJ)": [-28.1, -22.3, -18.3, -15.4], "spread": [7.5, 6.1, 5.1, 4.4]}}]}, "run_times": ["r²SCAN+rVV10 relaxation, with the learned potential PET-MAD choosing the steps, 11 runs (167 to 186 atoms): 59 to 489 s each on 16 vCPUs (AMD EPYC, Intel Xeon).", "r²SCAN+rVV10 single point, with a search for lower electronic states, 30 runs (167 to 186 atoms): 197 to 1,514 s each on 16 vCPUs (AMD EPYC, Intel Xeon).", "r²SCAN+rVV10 relaxation of a molecule in the DFT code, with the learned potential PET-MAD choosing the steps, 3 runs (2 to 19 atoms): 13 to 33 s each on 8 vCPUs (AMD EPYC).", "r²SCAN+rVV10 single point of a molecule in the DFT code, with a search for lower electronic states, 3 runs (2 to 19 atoms): 18 to 51 s each on 8 vCPUs (AMD EPYC).", "search for the step's paths with the learned potential PET-MAD and D3(BJ), 2 runs (186 atoms): 4,401 to 9,907 s each on 32 vCPUs (Intel Xeon).", "r²SCAN+rVV10 search for saddles and their ends in the DFT code, with the learned potential PET-MAD choosing the steps, 3 runs (186 atoms): 1,082 to 9,285 s each on 16 vCPUs (AMD EPYC).", "anneals by molecular dynamics, and relaxations with a learned potential, and not DFT, 2 runs (167 to 168 atoms): 38 to 44 s each on one shared H100.", "rev-vdW-DF2 single point of a molecule in the DFT code, with a search for lower electronic states, 3 runs (2 to 19 atoms): 10 to 84 s each on 8 vCPUs (AMD EPYC, Intel Xeon).", "optB88-vdW single point of a molecule in the DFT code, with a search for lower electronic states, 3 runs (2 to 19 atoms): 10 to 86 s each on 8 vCPUs (AMD EPYC, Intel Xeon).", "HSE06-D3(BJ) single point of a molecule in the DFT code, with a search for lower electronic states, 3 runs (2 to 19 atoms): 9 to 95 s each on 8 vCPUs (AMD EPYC, Intel Xeon).", "rev-vdW-DF2 single point, with a search for lower electronic states (184 atoms): 104 s on 16 vCPUs (AMD EPYC).", "optB88-vdW single point, with a search for lower electronic states (184 atoms): 139 s on 16 vCPUs (Intel Xeon).", "HSE06-D3(BJ) single point, with a search for lower electronic states (184 atoms): 805 s on 16 vCPUs (AMD EPYC).", "rev-vdW-DF2 single points on 4 structures in the DFT code, with a search for lower electronic states (186 atoms): 319 s on 16 vCPUs (AMD EPYC).", "optB88-vdW single points on 4 structures in the DFT code, with a search for lower electronic states (186 atoms): 347 s on 16 vCPUs (AMD EPYC).", "HSE06-D3(BJ) single points on 4 structures in the DFT code, with a search for lower electronic states (186 atoms): 2,798 s on 16 vCPUs (AMD EPYC).", "rev-vdW-DF2 single points on 6 structures in the DFT code, with a search for lower electronic states (186 atoms): 1,650 s on 16 vCPUs (Intel Xeon).", "optB88-vdW single points on 6 structures in the DFT code, with a search for lower electronic states (186 atoms): 499 s on 16 vCPUs (AMD EPYC).", "HSE06-D3(BJ) single points on 6 structures in the DFT code, with a search for lower electronic states (186 atoms): 4,528 s on 16 vCPUs (AMD EPYC).", "r²SCAN+rVV10 force constants by finite differences in the DFT code, 10 runs (167 to 186 atoms): 267 to 2,803 s each on 16 vCPUs (AMD EPYC, Intel Xeon).", "r²SCAN+rVV10 force constants by finite differences in the DFT code, 2 runs (2 to 19 atoms): 25 to 1,556 s each on 8 vCPUs (AMD EPYC, Intel Xeon)."]}